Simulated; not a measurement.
{"material": "amorphous SiO₂/largely crystalline HfO₂ with an oxide layer of 75% Ta and 25% Ga", "family": "dipole layers between amorphous silica and largely crystalline hafnia", "design": {"dopant": "Ga", "codopant": "Ta", "share": 75}, "added_cations_1e14_per_cm2": {"Ga": 1.81, "Ta": 5.44}, "method": "Learned potentials made this structure. NEP89 quenched the two films, and PET-MAD relaxed them, and then, with every mass set to 25 u, melted the middle of the stack at 5000 K, held it at 3200 K for 4.5 ps, cooled it to 1400 K in 9 ps and then to 100 K, and relaxed it. r²SCAN at 500 eV (PAW, Γ point, dipole correction) then relaxed it for up to 12 steps, towards 0.12 eV/Å. Atoms tagged 0 stayed where the potentials put them, and those tagged 2 moved as one body. The undoped stacks' and crystalline oxides' values were calculated beforehand in the DFT code, with the same PAW files. A threshold shift is the vacuum step of a blank, which is the same stack with a layer of HfO₂, less this stack's.", "check_against_measurements": "This method missed its check: for six elements, differences between mean shifts were 0.32 V off, where 0.25 was allowed and predicting no change gives 0.44. That supports a large change's direction, and not its size. The other quantities are unchecked. No measured shift was compared for Ga.", "limits": "There is no silicon channel, gate metal or fixed charge, and the layer was put at the interface by hand. The potentials have no explicit long-range electrostatics. PET-MAD's energies favour large dipoles more than r²SCAN's do, so it probably exaggerates differences between layers. The slab's free faces can set its gap. The melt's height is fixed by an assumed volume for each oxide, which the added thickness mostly repeats.", "note": "This is one small glass. Its step scatters from glass to glass by 0.6 to 1.2 V, depending on the layer, so only the mean of many is a prediction. A state's shares are as the DFT code divides it among the atoms, and another division would give other shares.", "zero_of_the_shifts": "The blank only adds HfO₂ to HfO₂, which should shift nothing, yet its vacuum step lies 0.26 ± 0.05 V from that of the stack with no layer, for an unknown cause. So the zero of these shifts is unsure by about that much, and those from the blank were mostly more negative than the measured ones. This layer's mean shift is negative from the blank and positive from the stack with no layer, so the calculation doesn't show which way it moves a threshold.", "threshold_shift_of_all_cells_V": {"mean": -0.124, "standard_error": 0.075, "cells": 127, "mean_from_the_stack_with_no_layer": 0.145}, "r2SCAN": {"vacuum_step_hafnia_less_silica_eV": -1.548, "slab_gap_eV": 3.595, "highest_filled_state_shares": {"O": 0.95, "Si": 0.0, "Hf": 0.05, "Ta": 0.0, "Ga": 0.0}, "lowest_empty_state_shares": {"O": 0.44, "Si": 0.0, "Hf": 0.25, "Ta": 0.12, "Ga": 0.19}, "threshold_shift_V": 0.532, "largest_force_left_eV_per_angstrom": 0.113, "dopants": {"Ga": {"effective_coordination_number": 3.47, "oxygen_bond_angstrom": 1.812, "share_of_its_oxygens_on_Si": 0.0, "share_of_its_oxygens_on_Hf": 0.86}, "Ta": {"effective_coordination_number": 5.19, "oxygen_bond_angstrom": 1.951, "share_of_its_oxygens_on_Si": 0.17, "share_of_its_oxygens_on_Hf": 0.77}}, "Si_O_Si_bridges": 44, "oxygens_on_one_Si": 8, "O_O_bonds": 0}, "structure_from_the_learned_potentials": {"cell_angstrom": [10.5, 10.5, 30.0], "elements": "O Si O O O Si Si Si Si O O Si O O O O Si O O O O O O Si O Si O O O O O Si O O O O Si O O Si O O Si O Si Si O O O Si Si Si Si O Si Si O Si O O O Si Si O O O O O O O O O O Hf O O O Hf Hf Hf O O O Hf O O O O Hf Hf Hf Hf O Hf Hf O O O O O Hf Hf O O O Hf Hf Hf O O O O O O O Hf O O O O O O O Hf O O Hf Hf Hf O O Hf O O O O Hf O O O O O O Hf O Ta O O O O O O O O Ta Ta Ga O Ta O Ta O O O Ga Ta O O O O", "tags": "10011101111111000001100011010111011110101011100001010001110100000111000122221112212121111111212211222121222122221112111221121212211122112211221211111111111111111111111111", "positions_angstrom": [[4.441, 5.368, 16.75], [4.524, 10.298, 6.071], [1.972, 4.996, 6.617], [3.229, 0.195, 9.895], [8.805, 4.82, 11.319], [3.611, 1.659, 10.5], [3.104, 3.962, 7.187], [9.598, 5.973, 12.064], [5.326, 8.516, 11.527], [1.17, 8.833, 10.134], [8.808, 6.455, 13.391], [1.312, 9.338, 11.693], [5.056, 9.765, 12.511], [4.946, 2.078, 9.68], [4.598, 0.019, 7.709], [3.506, 0.895, 5.408], [0.924, 6.164, 7.082], [7.426, 4.479, 6.464], [9.435, 8.549, 8.781], [7.185, 3.044, 10.621], [6.651, 7.835, 12.123], [1.912, 10.171, 7.012], [0.801, 6.593, 8.651], [9.848, 1.529, 6.415], [0.335, 10.072, 15.919], [5.218, 1.555, 15.178], [3.828, 8.836, 5.847], [8.317, 0.956, 12.411], [4.62, 3.964, 6.52], [9.686, 2.409, 10.595], [2.408, 5.643, 10.887], [0.083, 7.726, 9.597], [3.237, 8.404, 8.365], [8.818, 0.963, 15.009], [4.035, 0.631, 14.515], [5.611, 1.019, 16.665], [3.872, 0.247, 12.956], [7.57, 10.186, 7.664], [6.415, 1.501, 14.113], [2.565, 8.672, 6.891], [3.049, 10.158, 18.573], [9.697, 3.078, 6.822], [7.999, 1.65, 13.82], [4.081, 7.485, 11.612], [2.744, 6.734, 12.057], [2.15, 1.126, 6.29], [9.974, 0.565, 7.728], [9.91, 5.659, 6.698], [6.497, 2.114, 7.051], [3.187, 4.396, 10.244], [7.138, 0.727, 6.48], [9.377, 0.898, 11.215], [8.919, 4.444, 7.17], [8.658, 4.427, 8.788], [4.135, 9.626, 8.994], [5.762, 3.436, 10.013], [5.302, 9.04, 9.964], [8.654, 3.652, 10.258], [6.092, 4.233, 8.666], [1.558, 7.82, 12.365], [2.488, 2.455, 7.186], [8.942, 10.105, 8.546], [6.124, 3.7, 7.123], [1.508, 7.546, 6.408], [8.492, 1.073, 5.636], [4.714, 4.349, 10.883], [8.63, 0.143, 10.012], [9.899, 7.08, 10.917], [3.309, 4.565, 8.652], [6.03, 0.002, 5.535], [0.724, 1.404, 5.558], [2.537, 2.896, 10.424], [3.529, 2.77, 22.775], [5.279, 3.887, 23.056], [0.032, 5.297, 22.574], [5.272, 5.258, 24.525], [8.004, 3.303, 16.579], [7.02, 8.619, 20.204], [7.142, 4.938, 20.302], [7.032, 1.304, 24.165], [7.03, 0.047, 22.583], [9.644, 1.806, 20.054], [1.778, 0.007, 24.537], [3.277, 3.157, 20.032], [7.026, 8.021, 22.766], [8.462, 6.08, 16.284], [0.196, 6.885, 18.798], [10.281, 4.365, 15.242], [1.817, 8.114, 19.123], [3.793, 10.466, 20.375], [0.079, 5.342, 20.341], [0.302, 0.399, 20.543], [3.517, 5.298, 22.574], [9.105, 2.636, 18.34], [8.783, 3.885, 23.059], [8.776, 5.26, 24.526], [4.951, 8.818, 21.015], [4.853, 4.497, 20.69], [8.784, 0.008, 24.535], [5.28, 0.008, 24.539], [5.277, 9.138, 23.066], [4.052, 6.621, 20.932], [3.526, 0.046, 22.582], [5.155, 7.219, 14.636], [0.032, 2.77, 22.776], [3.523, 6.549, 24.159], [1.78, 3.888, 23.062], [8.61, 10.075, 16.345], [0.031, 0.048, 22.578], [0.025, 8.022, 22.769], [5.283, 2.45, 24.585], [1.772, 7.701, 24.589], [6.896, 5.499, 18.323], [8.581, 6.504, 20.096], [2.128, 1.411, 20.392], [3.53, 1.301, 24.165], [7.581, 8.933, 15.132], [8.89, 4.202, 21.027], [4.73, 3.113, 15.333], [1.782, 2.45, 24.593], [5.277, 7.698, 24.587], [2.015, 6.612, 20.553], [2.539, 4.394, 15.368], [7.024, 6.551, 24.155], [0.872, 6.964, 14.963], [7.022, 5.296, 22.57], [4.627, 5.373, 14.762], [8.777, 9.138, 23.062], [0.031, 1.299, 24.166], [9.628, 4.61, 18.584], [3.897, 7.11, 18.933], [7.062, 7.39, 14.028], [7.033, 2.772, 22.772], [8.773, 7.7, 24.586], [7.163, 2.891, 19.275], [1.652, 4.036, 20.944], [1.775, 9.138, 23.062], [3.525, 8.021, 22.775], [1.96, 9.285, 20.905], [7.34, 8.05, 18.311], [1.776, 5.258, 24.536], [8.78, 2.451, 24.592], [8.744, 9.314, 20.916], [0.025, 6.552, 24.159], [9.472, 8.272, 17.063], [8.31, 4.433, 15.222], [0.492, 9.819, 18.849], [6.058, 6.728, 20.486], [7.928, 0.847, 17.832], [5.997, 10.275, 19.339], [2.362, 3.958, 18.385], [0.112, 10.466, 11.767], [3.014, 5.825, 13.407], [6.641, 5.205, 14.484], [6.106, 1.472, 18.511], [3.329, 3.396, 16.891], [0.55, 8.22, 16.15], [4.76, 1.702, 20.246], [1.138, 5.278, 14.394], [2.008, 8.554, 17.131], [1.494, 0.238, 17.356], [2.448, 10.104, 12.554], [3.974, 1.597, 12.075], [0.469, 5.242, 12.634], [5.292, 6.305, 18.069], [8.75, 6.709, 18.07], [0.23, 1.603, 17.622], [2.642, 1.665, 16.666], [4.658, 2.912, 18.181], [8.378, 3.216, 13.733]]}, "structure_after_r2SCAN": {"cell_angstrom": [10.5, 10.5, 30.0], "elements": "O Si O O O Si Si Si Si O O Si O O O O Si O O O O O O Si O Si O O O O O Si O O O O Si O O Si O O Si O Si Si O O O Si Si Si Si O Si Si O Si O O O Si Si O O O O O O O O O O Hf O O O Hf Hf Hf O O O Hf O O O O Hf Hf Hf Hf O Hf Hf O O O O O Hf Hf O O O Hf Hf Hf O O O O O O O Hf O O O O O O O Hf O O Hf Hf Hf O O Hf O O O O Hf O O O O O O Hf O Ta O O O O O O O O Ta Ta Ga O Ta O Ta O O O Ga Ta O O O O", "tags": "10011101111111000001100011010111011110101011100001010001110100000111000122221112212121111111212211222121222122221112111221121212211122112211221211111111111111111111111111", "positions_angstrom": [[4.331, 5.477, 16.784], [4.524, 10.298, 6.071], [1.972, 4.996, 6.617], [3.217, 0.198, 9.881], [8.759, 4.853, 11.313], [3.603, 1.661, 10.48], [3.104, 3.962, 7.187], [9.539, 6.014, 12.061], [5.285, 8.542, 11.538], [1.158, 8.853, 10.125], [8.736, 6.503, 13.38], [1.272, 9.368, 11.682], [4.978, 9.753, 12.56], [4.934, 2.088, 9.66], [4.598, 0.019, 7.709], [3.506, 0.895, 5.408], [0.924, 6.164, 7.082], [7.426, 4.479, 6.464], [9.435, 8.549, 8.781], [7.166, 3.053, 10.628], [6.614, 7.871, 12.132], [1.912, 10.171, 7.012], [0.801, 6.593, 8.651], [9.848, 1.529, 6.415], [0.188, 10.199, 15.933], [5.106, 1.657, 15.181], [3.828, 8.836, 5.847], [8.274, 1.003, 12.445], [4.62, 3.964, 6.52], [9.657, 2.425, 10.625], [2.386, 5.641, 10.886], [0.079, 7.732, 9.595], [3.237, 8.404, 8.365], [8.679, 1.077, 15.062], [3.938, 0.709, 14.519], [5.499, 1.145, 16.677], [3.818, 0.282, 12.965], [7.57, 10.186, 7.664], [6.304, 1.582, 14.109], [2.565, 8.672, 6.891], [2.873, 10.291, 18.616], [9.697, 3.078, 6.822], [7.894, 1.731, 13.83], [4.054, 7.49, 11.575], [2.714, 6.756, 12.034], [2.15, 1.126, 6.29], [9.974, 0.565, 7.728], [9.91, 5.659, 6.698], [6.497, 2.114, 7.051], [3.175, 4.398, 10.242], [7.138, 0.727, 6.48], [9.322, 0.916, 11.234], [8.919, 4.444, 7.17], [8.658, 4.427, 8.788], [4.135, 9.626, 8.994], [5.749, 3.442, 10.01], [5.297, 9.072, 9.982], [8.632, 3.668, 10.265], [6.092, 4.233, 8.666], [1.543, 7.854, 12.347], [2.488, 2.455, 7.186], [8.942, 10.105, 8.546], [6.124, 3.7, 7.123], [1.508, 7.546, 6.408], [8.492, 1.073, 5.636], [4.7, 4.354, 10.88], [8.609, 0.161, 10.008], [9.877, 7.112, 10.916], [3.309, 4.565, 8.652], [6.03, 0.002, 5.535], [0.724, 1.404, 5.558], [2.527, 2.897, 10.417], [3.351, 2.964, 22.812], [5.101, 4.081, 23.094], [-0.146, 5.491, 22.612], [5.094, 5.452, 24.563], [7.908, 3.422, 16.592], [6.868, 8.797, 20.232], [6.975, 5.108, 20.323], [6.854, 1.498, 24.203], [6.852, 0.242, 22.621], [9.472, 1.965, 20.106], [1.6, 0.202, 24.575], [3.091, 3.315, 20.065], [6.848, 8.215, 22.804], [8.351, 6.195, 16.309], [0.046, 7.028, 18.843], [10.189, 4.502, 15.227], [1.667, 8.272, 19.149], [3.608, 10.639, 20.412], [-0.106, 5.503, 20.381], [0.102, 0.531, 20.566], [3.339, 5.492, 22.612], [8.961, 2.772, 18.38], [8.604, 4.08, 23.097], [8.598, 5.455, 24.564], [4.774, 8.99, 21.052], [4.685, 4.68, 20.717], [8.606, 0.202, 24.573], [5.101, 0.203, 24.577], [5.098, 9.333, 23.104], [3.894, 6.806, 20.972], [3.348, 0.24, 22.62], [5.081, 7.312, 14.649], [-0.147, 2.965, 22.814], [3.344, 6.743, 24.197], [1.602, 4.082, 23.1], [8.469, 10.187, 16.384], [-0.147, 0.243, 22.616], [-0.153, 8.217, 22.807], [5.105, 2.645, 24.623], [1.594, 7.895, 24.627], [6.757, 5.697, 18.347], [8.429, 6.663, 20.127], [1.942, 1.579, 20.41], [3.352, 1.496, 24.203], [7.507, 9.019, 15.139], [8.71, 4.374, 21.066], [4.606, 3.212, 15.336], [1.604, 2.645, 24.63], [5.099, 7.893, 24.625], [1.888, 6.802, 20.593], [2.436, 4.546, 15.414], [6.846, 6.746, 24.193], [0.782, 7.099, 14.944], [6.844, 5.491, 22.608], [4.544, 5.472, 14.8], [8.599, 9.333, 23.1], [-0.147, 1.494, 24.204], [9.463, 4.755, 18.631], [3.738, 7.274, 18.953], [6.989, 7.464, 14.045], [6.855, 2.966, 22.81], [8.594, 7.895, 24.624], [7.007, 3.062, 19.284], [1.487, 4.219, 20.98], [1.597, 9.333, 23.1], [3.347, 8.216, 22.813], [1.779, 9.458, 20.941], [7.265, 8.263, 18.351], [1.598, 5.453, 24.574], [8.602, 2.646, 24.63], [8.594, 9.503, 20.951], [-0.153, 6.747, 24.197], [9.366, 8.386, 17.061], [8.233, 4.536, 15.229], [0.317, 9.954, 18.868], [5.903, 6.914, 20.478], [7.787, 0.997, 17.876], [5.838, 10.432, 19.374], [2.21, 4.086, 18.397], [0.045, 10.458, 11.775], [2.961, 5.885, 13.41], [6.555, 5.31, 14.502], [5.959, 1.625, 18.535], [3.19, 3.511, 16.912], [0.432, 8.35, 16.13], [4.584, 1.865, 20.278], [1.065, 5.406, 14.394], [1.858, 8.696, 17.156], [1.336, 0.364, 17.373], [2.387, 10.165, 12.542], [3.98, 1.603, 12.052], [0.418, 5.31, 12.628], [5.119, 6.445, 18.105], [8.62, 6.859, 18.091], [0.074, 1.728, 17.653], [2.498, 1.786, 16.681], [4.52, 3.039, 18.197], [8.252, 3.303, 13.75]]}, "run_times": ["melt and quench of 2 cells with the learned potential PET-MAD, 64 runs (170 atoms): 2,412 to 5,219 s each on 4 vCPUs (AMD EPYC, Intel Xeon).", "r²SCAN relaxation, 128 runs (170 atoms): 120 to 754 s each on 16 vCPUs (AMD EPYC, Intel Xeon).", "HSE06 single point, 4 runs (170 atoms): 473 to 785 s each on 16 vCPUs (AMD EPYC, Intel Xeon)."]}